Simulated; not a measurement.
{"formula": "Ni4Al", "space_group": "Imma", "property": "Bader charges", "method": {"name": "r²SCAN, with Bader's analysis of the density", "program": "our DFT code", "known_error": "In our tests on over 100 crystals, our DFT code's and VASP's mean charges of an element differed by 0.01 e in the median, and by about 0.3 e at most, in perchlorates, where our DFT code's match a calculation with all the electrons."}, "notes": ["Sites are numbered by element in the order of the structure's list, and are given only where an element's atoms differ by 0.05 e or more.", "A Bader charge is not an oxidation state: in a salt it's usually smaller, and in an alloy it also counts how the atoms share the space.", "Our own script averages the atoms' charges, and gives any maximum of the density on a bond between two like atoms of a non-metal or metalloid to those atoms.", "Electrons between the atoms, as in an electride, count as an atom's unless the density has a maximum there.", "The remaining notes are on the crystal's structure and ground state.", "Another structure of this formula, one from Alexandria in space group I4/m, lies 34 meV per atom below the crystal."], "caution": "The crystal's structure or ground state is in some doubt; see the notes after the results.", "values": {"mean_charges_e": {"Ni": -0.5, "Al": 2.01}, "charges_of_unlike_sites_e": {"Ni1": -0.49, "Ni2": -0.63, "Ni3": -0.44}, "mean_basin_volumes_Å3": {"Ni": 12.4, "Al": 5.3}}, "structure": {"cell": {"a": 3.79, "b": 4.883, "c": 11.9}, "sites": [["Ni", "4a", 0, 0, 0], ["Ni", "4e", 0, 0.25, 0.3948], ["Ni", "8h", 0, 0.0056, 0.1972], ["Al", "4e", 0, 0.25, 0.605]], "relaxed_in": "r²SCAN", "starting_structure": "a calculated one from the Alexandria database"}, "ground_state": {"method": "r²SCAN", "program": "our DFT code", "energy_above_hull_meV_per_atom": 83, "magnetic_order": "ferromagnetic"}, "notes_on_the_results": {"notes": ["The remaining notes are on the crystal's structure and ground state.", "DFT often gives a metal weak moments that the real one lacks, so this one's may not be real."]}, "run_times": {"this_property": ["Our DFT code, r²SCAN single point with Bader charges (10 atoms, 960 k-points, spin-polarised): 64 s on 16 vCPUs (Intel Xeon)."]}}